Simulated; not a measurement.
{"formula": "Cs2AgSbCl6", "space_group": "Fm-3m", "property": "relaxed structure and ground state", "method": {"name": "BLYP", "program": "dft", "in_general": "The crystal is relaxed with density functional theory in a plane-wave PAW code, using BLYP, a GGA functional, with spin. DFT starts from a learned potential's guess (PET-MAD or PET-OMat) where that lies near the starting structure, and from the starting structure too where the guess goes far. A few collinear magnetic orders are tried wherever a moment survives, and the relaxation keeps the starting symmetry unless such an order lowers it. All this is at 0 K, for perfectly ordered crystals, without zero-point energy, spin–orbit coupling, a Hubbard U or long-range dispersion forces."}, "structure": {"cell": {"a": 11.101}, "sites": [["Cs", "8c", 0.25, 0.25, 0.25], ["Ag", "4a", 0, 0, 0], ["Sb", "4b", 0.5, 0.5, 0.5], ["Cl", "24e", 0.2549, 0, 0]], "relaxed_in": "BLYP", "starting_structure": "a measured one from the Crystallography Open Database", "before_relaxation": {"space_group": "Fm-3m", "cell": {"a": 10.664}, "sites": [["Cs", "8c", 0.25, 0.25, 0.25], ["Ag", "4a", 0, 0, 0], ["Sb", "4b", 0.5, 0.5, 0.5], ["Cl", "24e", 0.2537, 0, 0]]}}, "values": {"volume_Å3_per_atom": 34.2, "density_g_per_cm3": 3.44, "formation_energy_eV_per_atom": -1.349, "band_gap_eV": 1.52, "least_direct_gap_eV": 2.37, "magnetic_order": "none"}, "measured": ["Measured at 213 K: a = 10.664 Å (Tran et al., Materials Horizons, 2017; COD 1546185). The relaxed volume is 12.8% larger. In the measured cell, the relaxed fractional coordinates put every atom within 0.02 Å of its measured place."], "notes_on_the_results": {"notes": ["Relaxed Cs₂AgSbCl₆: space group Fm-3m, 10 atoms in the primitive cell, 34.20 Å³ per atom, 3.44 g/cm³", "Neighbours: Cs has 12 Cl at 3.93 Å [CsCl₁₂ cuboctahedron]. Ag has 6 Cl at 2.83 Å [AgCl₆ octahedron]. Sb has 6 Cl at 2.72 Å [SbCl₆ octahedron]. Cl has 1 Sb at 2.72 Å, 1 Ag at 2.83 Å (Sb–Cl–Ag 180°) and 4 Cs at 3.93 Å.", "Formation energy: −1.349 eV per atom, from bcc Cs (space group Im-3m), fcc Ag (space group Fm-3m), rhombohedral Sb (space group R-3m) and Cl₂ molecules.", "Magnetism: no moments survive from a start with parallel spins.", "Band gap (BLYP): 1.52 eV, indirect, from X to L. The least direct gap is 2.37 eV, at a point near k = (0.75, 0.5, 0.25). Here k is in the reciprocal axes of the conventional cell."]}, "run_times": {"this_calculation": ["BLYP single point (10 atoms, 3×3×3 k-mesh, spin-polarised): 6 s on 4 vCPUs (Intel Xeon).", "BLYP relaxation, 3 runs (10 atoms): from 7 s (3×3×3 k-mesh, 4 steps) to 14 s (3×3×3 k-mesh, 5 steps) on 4 vCPUs, summing to 29 s.", "BLYP single point with band energies, 3 runs (10 atoms, 3×3×3 k-mesh): from 9 s (bands at 22 k-points) to 11 s (bands at 15 k-points) on 4 vCPUs (Intel Xeon), summing to 30 s.", "Together these used 4.3 vCPU-minutes."]}}